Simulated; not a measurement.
{"formula": "Eu7Au3", "space_group": "P6_3mc", "property": "Mössbauer parameters", "of": {"nucleus": "151Eu"}, "method": {"name": "r²SCAN", "program": "dft", "known_error": "In our tests its isomer shifts missed 26 measured ones by 1.3 mm/s on average, of a range of 14."}, "notes": ["The parameters are for atoms at rest. Velocities are for the γ ray of 21.54 keV. The coupling is eQVzz, for the ground level's tabulated quadrupole moment Q of +903 mb (Stone, IAEA, INDC(NDS)-0833, 2021). A site's number counts its element's sites in the structure's order.", "The isomer shift is against EuF₃, from the density at the nucleus by a straight line that is fitted to the measured shifts of 26 sites. It spreads the shifts of Eu(II) about half as widely again as they are measured. For Eu(III) it has held only in oxides and a fluoride. Beside Cl and Br, r²SCAN left that ion partly divalent, and its shift 4 mm/s too low. We haven't compared this nucleus's calculated couplings with measured ones.", "Spin–orbit coupling is left out, which can move the gradients at and beside Eu and Au. In our tests it moved some heavy elements' by next to nothing, and Bi's in Bi₂Se₃ by over half.", "The gradients are those of the magnetic state, whose order, uneven filling of the orbitals or slight distortion can give a site a gradient or an asymmetry that the structure's symmetry forbids.", "In a metal, Eu that is really trivalent or of intermediate valence can come out too nearly divalent, with a shift that is several mm/s too low.", "The remaining notes are on the crystal's structure and ground state.", "r²SCAN puts Eu's filled 4f levels too high, which narrows the gap of a compound of divalent Eu or closes it, and its volume can be 5% too small.", "r²SCAN can choose the wrong magnetic order in a metal."], "structure": {"cell": {"a": 10.638, "c": 6.727}, "sites": [["Eu", "2b", "1/3", "2/3", 0], ["Eu", "6c", 0.1264, 0.8736, 0.2036], ["Eu", "6c", 0.4613, 0.5387, 0.4989], ["Au", "6c", 0.1894, 0.8106, 0.7691]], "relaxed_in": "r²SCAN", "starting_structure": "a calculated one from the Materials Project"}, "values": {"sites": {"Eu1": {"isomer_shift_mm_per_s": -5.3, "quadrupole_coupling_mm_per_s": -1.1, "Vzz_1e21_V_per_m2": -0.88, "asymmetry": 0, "Vzz_axis": "along c"}, "Eu2": {"isomer_shift_mm_per_s": -6.0, "quadrupole_coupling_mm_per_s": 12.07, "Vzz_1e21_V_per_m2": 9.6, "asymmetry": 0.5, "Vzz_axis": "at 83° to its shortest bond (to Au)"}, "Eu3": {"isomer_shift_mm_per_s": -5.5, "quadrupole_coupling_mm_per_s": 7.94, "Vzz_1e21_V_per_m2": 6.32, "asymmetry": 0.71, "Vzz_axis": "at 79° to its shortest bond (to Au)"}}, "mean_isomer_shift_mm_per_s": -5.7}, "ground_state": {"method": "r²SCAN", "program": "dft", "energy_above_hull_meV_per_atom": 7, "magnetic_order": "ferromagnetic"}, "notes_on_the_results": {"notes": ["No hyperfine field is given, since in our tests at Eu and Gd its contact part was 3 to 8 times the whole measured field."]}, "run_times": {"this_property": ["r²SCAN single point with electric field gradients, 2 runs (20 atoms, spin-polarised): 4.3 min (200 k-points) and 5.8 min (360 k-points) on 16 vCPUs (AMD EPYC)."]}}